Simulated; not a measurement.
{"formula": "CaBi3O4Br3", "space_group": "I4mm", "property": "electric field gradients and quadrupole couplings", "method": {"name": "r²SCAN+rVV10", "program": "dft", "known_error": "In our tests on 74 crystals, 83 quadrupole couplings of various elements lay typically 10% from the measured ones, and within 25% four times in five, though small ones can be far off."}, "notes": ["The gradients are for atoms at rest. Vzz is the tensor's principal value of largest size. A coupling is the size of eQVzz/h, for the isotope's tabulated quadrupole moment Q (Stone, IAEA, INDC(NDS)-0833, 2021, and for Bi arXiv:2503.19488). A site's number counts its element's sites in the structure's order. The gradients are calculated with harder PAW data than usual, which can change the gradients at elements other than Bi by about a tenth.", "Spin–orbit coupling is left out, which can move the gradients at and beside Bi. In our tests it moved some heavy elements' by next to nothing, and Bi's in Bi₂Se₃ by over half.", "The remaining notes are on the crystal's structure and ground state.", "The gap in r²SCAN+rVV10 is typically 20 to 30% too narrow, by our tests.", "With spin–orbit coupling a gap in r²SCAN+rVV10 is usually too narrow, so it needn't be nearer the real one than the gap without."], "values": {"sites": {"Ca": {"Vzz_1e21_V_per_m2": 1.37, "asymmetry": 0.0, "isotope": "43Ca", "quadrupole_coupling_size_MHz": 1.35, "highest_NQR_line_MHz": 0.289}, "Bi1": {"Vzz_1e21_V_per_m2": -15.8, "asymmetry": 0.0, "Vzz_axis": "along c", "isotope": "209Bi", "quadrupole_coupling_size_MHz": 161, "highest_NQR_line_MHz": 26.9}, "Bi2": {"Vzz_1e21_V_per_m2": -26.6, "asymmetry": 0.0, "Vzz_axis": "along c", "isotope": "209Bi", "quadrupole_coupling_size_MHz": 271, "highest_NQR_line_MHz": 45.2}, "Bi3": {"Vzz_1e21_V_per_m2": -6.7, "asymmetry": 0.0, "Vzz_axis": "along c", "isotope": "209Bi", "quadrupole_coupling_size_MHz": 68.4, "highest_NQR_line_MHz": 11.4}, "O1": {"Vzz_1e21_V_per_m2": 1.35, "asymmetry": 0.07, "isotope": "17O", "quadrupole_coupling_size_MHz": 0.833, "highest_NQR_line_MHz": 0.25}, "O2": {"Vzz_1e21_V_per_m2": 8.32, "asymmetry": 0.77, "isotope": "17O", "quadrupole_coupling_size_MHz": 5.15, "highest_NQR_line_MHz": 1.41}, "Br1": {"Vzz_1e21_V_per_m2": -9.16, "asymmetry": 0.0, "isotope": "79Br", "quadrupole_coupling_size_MHz": 68.4, "highest_NQR_line_MHz": 34.2}, "Br2": {"Vzz_1e21_V_per_m2": 0.96, "asymmetry": 0.0, "isotope": "79Br", "quadrupole_coupling_size_MHz": 7.18, "highest_NQR_line_MHz": 3.59}, "Br3": {"Vzz_1e21_V_per_m2": -1.53, "asymmetry": 0.0, "isotope": "79Br", "quadrupole_coupling_size_MHz": 11.5, "highest_NQR_line_MHz": 5.73}}}, "structure": {"cell": {"a": 3.922, "c": 28.504}, "sites": [["Ca", "2a", 0, 0, 0], ["Bi", "2a", 0, 0, 0.2719], ["Bi", "2a", 0, 0, 0.4202], ["Bi", "2a", 0, 0, 0.6844], ["O", "4b", 0, 0.5, 0.2307], ["O", "4b", 0, 0.5, 0.4546], ["Br", "2a", 0, 0, 0.136], ["Br", "2a", 0, 0, 0.5528], ["Br", "2a", 0, 0, 0.8323]], "relaxed_in": "r²SCAN+rVV10", "starting_structure": "a calculated one, made by putting other elements into a structure from the Materials Project or the Crystallography Open Database and relaxing it with the learned potential PET-OMat"}, "ground_state": {"method": "r²SCAN+rVV10", "program": "dft", "energy_above_hull_meV_per_atom": 25, "magnetic_order": "none"}, "notes_on_the_results": {"notes": ["By Löwdin's projections, Bi1's p orbital along the axis of Vzz holds 0.63 electrons, and the two across it 0.56 each on average; Bi2's p orbital along the axis of Vzz holds 0.75 electrons, and the two across it 0.55 each on average; Bi3's p orbital along the axis of Vzz holds 0.59 electrons, and the two across it 0.58 each on average. These counts move charge from anions to cations, so they compare only between sites with like neighbours, and to about 0.03 electron. In our tests an imbalance of under 0.2 electron followed the gradient poorly."]}, "run_times": {"this_property": ["r²SCAN+rVV10 single point with electric field gradients (11 atoms, 200 k-points, 800 eV cutoff): 73 s on 4 vCPUs (Intel Xeon).", "r²SCAN+rVV10 single point (11 atoms, 200 k-points): 23 s on 4 vCPUs (Intel Xeon).", "Together these used 6.4 vCPU-minutes."]}}